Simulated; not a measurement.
{"formula": "AuZn", "space_group": "Pm-3m", "property": "surface energy and work function", "of": {"face": "(1 0 0)", "termination": "half a plane of Zn, with Au at 1.57 Å beneath it as cut"}, "method": {"name": "r²SCAN on a slab", "program": "dft", "known_error": "In our r²SCAN tests, work functions were 0.2 eV too low on average and up to 0.7 (37 faces of 16 crystals), and five elements' mean surface energies within 21% of measurement; compounds' are untested."}, "notes": ["The surface stress is rough: in our test on one face of a metal, it went from 0.8 to 1.9 N/m with the mesh and the thickness.", "The cut leaves half of one plane on each side, and a face that ends in a whole plane can have very different values.", "The cut breaks 40.4 Au–Zn (2.73 Å), 20.2 Zn–Zn (3.15 Å) and 10.1 Au–Au (3.15 Å) bonds per nm², for the two new faces together.", "The slab is bare and stoichiometric. A learned potential (PET-OMat) chose its cut and starting positions, from which r²SCAN relaxed it. A reconstruction may have been missed, and no other thickness was tried.", "The values leave out spin–orbit coupling.", "The remaining notes are on the crystal's structure and ground state.", "A real form can lie above another if it is made at high pressure or temperature. DFT can also misrank two forms, as r²SCAN puts rutile above anatase, and hcp Co above bcc."], "values": {"surface_energy_J_per_m2": 1.14, "work_function_eV": 4.21, "tensile_surface_stress_averaged_over_directions_N_per_m": 1.4, "outer_atoms_move_out_from_slab_middle_A": {"Zn": -0.37}}, "structure": {"cell": {"a": 3.148}, "sites": [["Au", "1a", 0, 0, 0], ["Zn", "1b", 0.5, 0.5, 0.5]], "relaxed_in": "r²SCAN", "starting_structure": "a measured one from the Crystallography Open Database", "slab": {"atoms": 20, "thickness_A": 15.7, "surface_cell": {"a": 3.15, "b": 6.3, "gamma": 90.0}}}, "ground_state": {"method": "r²SCAN", "program": "dft", "energy_above_hull_meV_per_atom": 10, "magnetic_order": "none"}, "notes_on_the_results": {"notes": ["Another cut of this face gives 1.13 J/m².", "The remaining notes are on the crystal's structure and ground state.", "The crystal lies 10 meV per atom above another structure of this formula, one built by analogy with a form of AuBe, in space group P2_13."]}, "run_times": {"this_property": ["The learned potential PET-OMat, first guess at the structure, which DFT may not use (2 atoms): 10 s on 4 vCPUs (AMD EPYC).", "The learned potential PET-OMat, screening and relaxations of candidate slabs, 3 runs (at most 112 atoms): from 31 s (1 face) to 2.2 min (7 faces) on 16 vCPUs (AMD EPYC), summing to 3.8 min.", "r²SCAN relaxation in a fixed cell, 6 runs (cell with vacuum): from 16 s (14 atoms, 108 k-points, 4 steps) to 76 s (36 atoms, 45 k-points, 8 steps) on 16 vCPUs (AMD EPYC), summing to 3.9 min.", "r²SCAN single point, 6 runs (cell with vacuum): from 17 s (14 atoms, 234 k-points) to 54 s (36 atoms, 104 k-points) on 16 vCPUs (AMD EPYC), summing to 3.4 min.", "r²SCAN single point, 4 runs: from 24 s (4 atoms, 3,402 k-points) to 73 s (4 atoms, 3,744 k-points) on 4 vCPUs (AMD EPYC), summing to 2.6 min.", "Together these used 3.1 vCPU-hours.", "These runs were for 6 cuts of its faces together."]}}